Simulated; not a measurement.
{"material": "amorphous Sb₃₅Te₃₇Se₂₈", "family": "selector and phase-change alloys", "design": {"base": "Sb", "second": "Te", "second_percent": 37, "third": "Se", "third_percent": 28, "fourth": null, "fourth_percent": 0}, "nominal_atomic_percent": {"Sb": 35.0, "Se": 28.0, "Te": 37.0}, "method": "One cell of this glass, which learned potentials quenched from the melt and DFT then relaxed. One cell's values scatter about the glass's. The melts were cooled under a load, which was chosen to bring six trial glasses near their measured densities. So fast a quench leaves more disorder than a real glass has, and the composition may really crystallise or unmix. VASP then calculated the cells in r²SCAN+rVV10 at one k-point, without spin. A cell counts as relaxed if no force is over 0.15 eV/Å. A learned potential proposes how the ions follow a strain or a field, and directions in which it slides are pinned. That can leave one cell's modulus a fifth too high. The moduli are Voigt's averages, an upper bound. Neighbours are counted within 0.4 Å of the sum of their covalent radii but not across four-membered rings, and their means are over the atoms. The mean bond length averages each kind of bond's median. The formation energy is from the elements' crystals and molecules, whose runs had their own cutoff and k-meshes, with no correction. The electrons' responses are plain r²SCAN's. The spectrum is of independent electrons on a finer mesh, with the empty bands raised by HSE06's shift. Tauc's line is fitted where α is 100,000 to 400,000 per cm. The index is at 1550 nm, from that spectrum alone. The index leaves out the defects' absorption, below the Tauc gap or under 0.25 eV in r²SCAN. A nearly gapless cell's index can be a fifth from the others'.", "check_against_measurements": {"summary": "Against measurements on chalcogenide films and glasses, this method's mean error, and its root-mean-square error in a change, were: density 3% low and 4% (32 cases, and 1 with no value); Young's modulus 14% low and 20% (32 cases); index 7% high and 11% (18 cases); dielectric constant κ 4% high and 24% (8 cases, and 2 with no value); Tauc gap 22% low and 29% (27 cases). Over amorphous materials of all sorts, they were 1% high and 2% for 50 bond lengths, and 1% high and 13% for 53 coordination numbers. Between like materials the Tauc gap did no better than predicting no change. There were too few cases to judge dielectric constant κ. No formation energy or thermal conductivity was compared.", "properties": {"density": {"bar": "met", "least_change_taken_as_resolved": "10%"}, "Young's modulus": {"bar": "missed, with an error in a change of 20%, against a bar of 13% and 44% for predicting no change", "least_change_taken_as_resolved": "22%"}, "refractive index": {"bar": "missed, with an error in a change of 11%, against a bar of 3.5% and 22% for predicting no change", "least_change_taken_as_resolved": "13%"}, "mean bond length": {"bar": "missed, with an error in a change of 2.7% among films, against a bar of 2% and 22% for predicting no change", "least_change_taken_as_resolved": "4%"}, "mean coordination number": {"bar": "missed, with an error in a change of 13% (15% among films), against a bar of 10% and 69% for predicting no change", "least_change_taken_as_resolved": "17%"}}, "failed": {"Tauc gap, between like materials": "an error in a change of 29%, against a bar of 9% and 24% for predicting no change"}}, "atoms_in_the_cell": {"Sb": 36, "Se": 29, "Te": 38}, "density_g_per_cm3": 5.651, "youngs_modulus_gpa": 19.007, "mean_coordination": 2.641, "mean_bond_length_angstrom": 2.78, "formation_energy_ev_per_atom": -0.072, "refractive_index": 4.401, "tauc_gap_ev": 0.874, "bulk_modulus_gpa": 19.042, "shear_modulus_gpa": 7.126, "hse06_gap_between_levels_at_gamma_ev": 0.261, "failures": ["It gave no response to a field. Its gap in r²SCAN is under 0.25 eV, which is too narrow for a finite field."], "structure_from_the_learned_potential": {"cubic_cell_side_angstrom": 14.934, "positions_angstrom": {"Sb": [[14.4, 6.75, 0.408], [4.74, 9.535, 2.419], [10.576, 12.421, 7.705], [9.689, 9.203, 0.036], [3.525, 6.351, 0.404], [7.686, 4.687, 7.516], [0.11, 9.285, 8.884], [9.995, 12.017, 11.897], [14.773, 2.934, 4.716], [1.429, 10.255, 0.938], [6.171, 9.289, 13.512], [9.346, 13.87, 0.684], [5.023, 0.973, 7.52], [9.033, 3.947, 11.472], [5.214, 4.971, 4.516], [11.639, 0.319, 10.501], [5.568, 2.334, 14.854], [1.387, 2.851, 10.665], [1.744, 10.192, 5.248], [1.628, 14.877, 13.017], [5.323, 13.388, 14.526], [1.058, 3.215, 0.682], [5.112, 12.58, 5.438], [14.116, 12.013, 12.385], [9.581, 3.397, 0.146], [4.905, 0.511, 11.185], [13.704, 6.929, 4.712], [0.851, 5.497, 7.599], [2.666, 12.513, 8.811], [12.529, 5.989, 8.223], [10.072, 11.363, 4.358], [8.697, 8.635, 9.434], [7.752, 8.076, 4.426], [4.644, 8.822, 10.131], [5.17, 4.73, 11.668], [11.788, 8.359, 11.642]], "Se": [[8.347, 11.98, 13.982], [7.759, 2.296, 1.642], [3.393, 14.369, 6.164], [2.013, 7.829, 7.509], [2.435, 4.973, 9.622], [1.14, 5.304, 13.925], [1.89, 4.612, 5.398], [6.151, 10.662, 11.111], [4.369, 7.701, 12.516], [3.507, 4.14, 1.72], [5.163, 4.376, 7.051], [3.668, 13.31, 12.217], [7.191, 10.802, 2.408], [0.11, 13.988, 10.95], [12.038, 9.694, 13.954], [10.178, 6.438, 9.356], [3.986, 10.62, 14.934], [12.332, 14.279, 8.173], [6.839, 4.602, 13.638], [12.22, 11.624, 5.786], [6.833, 0.403, 13.481], [1.197, 1.198, 3.207], [9.733, 1.94, 12.899], [6.676, 7.067, 9.447], [14.352, 4.485, 2.224], [9.283, 14.103, 10.403], [3.639, 2.875, 12.762], [2.812, 0.951, 9.51], [9.127, 13.41, 5.691]], "Te": [[0.449, 13.133, 14.873], [6.789, 2.955, 10.017], [3.548, 0.205, 0.856], [12.46, 0.558, 4.897], [5.998, 13.76, 9.064], [11.359, 12.316, 1.937], [4.224, 10.615, 7.34], [12.704, 8.485, 6.911], [2.031, 7.757, 2.396], [4.973, 2.182, 3.82], [13.402, 3.956, 11.91], [0.402, 11.879, 7.104], [11.967, 4.867, 5.473], [11.993, 5.707, 13.934], [9.05, 2.149, 7.115], [14.048, 14.557, 2.82], [7.003, 13.363, 2.321], [1.985, 10.509, 10.786], [14.419, 10.589, 3.382], [11.724, 1.921, 1.242], [8.111, 5.178, 4.577], [14.262, 7.09, 10.802], [6.273, 7.374, 1.259], [6.879, 0.867, 5.265], [5.126, 8.127, 5.245], [0.503, 8.882, 13.603], [11.85, 13.593, 13.28], [8.671, 9.502, 6.724], [0.581, 0.993, 6.743], [10.451, 6.67, 1.383], [8.637, 7.817, 12.762], [12.374, 8.454, 2.674], [3.03, 12.129, 3.544], [12.465, 10.721, 10.027], [10.119, 1.067, 3.379], [14.246, 2.502, 8.633], [10.741, 2.938, 9.307], [13.758, 1.883, 13.674]]}}, "structure_relaxed_by_dft": {"cubic_cell_side_angstrom": 15.016, "positions_angstrom": {"Sb": [[14.426, 6.537, 0.347], [4.623, 9.444, 2.44], [10.647, 12.443, 7.712], [9.896, 9.546, 0.048], [3.396, 6.146, 0.2], [7.859, 4.983, 7.133], [0.296, 9.319, 9.023], [9.658, 11.963, 11.632], [14.969, 2.905, 5.055], [1.141, 10.059, 0.769], [6.457, 9.81, 13.388], [9.825, 14.813, 1.382], [4.939, 1.108, 7.481], [9.032, 4.075, 11.421], [4.962, 5.037, 4.542], [11.62, 0.179, 10.638], [5.499, 2.236, 0.18], [1.364, 2.806, 10.853], [2.176, 10.038, 5.528], [1.708, 14.745, 13.357], [5.427, 13.366, 14.864], [0.909, 3.021, 0.957], [5.273, 12.812, 5.538], [14.241, 11.967, 12.212], [9.523, 3.536, 0.017], [4.974, 0.572, 11.417], [13.803, 6.953, 4.647], [0.982, 5.605, 7.872], [2.652, 12.664, 8.956], [12.483, 5.998, 8.177], [10.223, 11.57, 4.252], [8.867, 8.943, 8.82], [7.747, 7.951, 3.887], [4.802, 8.892, 10.171], [4.999, 4.642, 12.088], [11.858, 8.422, 11.689]], "Se": [[8.37, 12.017, 13.863], [7.922, 2.358, 1.66], [3.364, 14.474, 6.18], [2.339, 7.814, 7.886], [2.554, 4.895, 9.859], [1.011, 5.013, 14.001], [1.92, 4.779, 5.585], [6.289, 10.904, 11.006], [4.803, 7.807, 12.515], [3.227, 4.06, 1.771], [5.296, 4.598, 7.079], [3.763, 13.374, 12.412], [7.037, 10.654, 2.082], [0.193, 14.051, 11.038], [12.289, 9.702, 14.059], [10.313, 6.802, 9.466], [3.596, 10.66, 0.202], [12.439, 14.21, 8.347], [6.665, 4.522, 14.08], [12.296, 11.679, 5.783], [6.826, 0.316, 13.853], [1.289, 1.429, 3.378], [9.478, 2.011, 12.908], [6.908, 7.392, 9.228], [14.177, 4.455, 2.243], [9.176, 14.218, 10.333], [3.621, 2.597, 13.106], [2.893, 1.006, 9.742], [9.128, 13.402, 5.749]], "Te": [[0.173, 12.958, 14.934], [6.645, 3.3, 10.118], [3.418, 14.969, 0.996], [12.556, 0.552, 4.953], [5.916, 14.003, 9.057], [11.796, 12.845, 2.061], [4.382, 10.848, 7.487], [13.062, 8.514, 6.966], [1.992, 7.593, 2.201], [4.855, 2.223, 3.803], [13.06, 3.966, 11.954], [0.536, 11.761, 7.111], [11.828, 5.097, 5.534], [12.0, 5.674, 13.957], [8.871, 2.296, 7.248], [14.15, 14.675, 2.871], [6.97, 13.191, 2.491], [2.116, 10.624, 10.958], [14.944, 10.625, 3.326], [11.869, 1.932, 0.932], [7.873, 5.071, 4.23], [14.425, 7.109, 10.98], [6.084, 7.293, 1.19], [6.799, 0.92, 5.213], [5.332, 8.264, 5.269], [0.396, 8.576, 13.276], [11.762, 13.356, 12.943], [9.547, 8.75, 6.035], [0.697, 1.0, 7.023], [10.421, 6.996, 1.564], [8.712, 8.101, 12.929], [12.527, 8.62, 2.674], [3.212, 12.017, 3.745], [12.592, 10.622, 9.937], [10.327, 1.578, 3.594], [14.314, 2.534, 8.854], [10.669, 3.099, 9.284], [13.437, 1.68, 13.483]]}}, "run_times": ["melt and quench on a learned NEP in LAMMPS, and an anneal on PET-MAD-S 1.6, 6 runs (97 to 103 atoms): 921 to 1,002 s each on 4 vCPUs (AMD EPYC).", "r²SCAN+rVV10 relaxation in VASP, 5 runs (97 to 103 atoms): 1,165 to 2,730 s each on 16 vCPUs (AMD EPYC, Intel Xeon).", "a step, with no result, 3 runs: 90 to 110 s each on 16 vCPUs (AMD EPYC, Intel Xeon).", "r²SCAN+rVV10 elastic constants in VASP, 5 runs (97 to 103 atoms): 890 to 1,659 s each on 16 vCPUs (AMD EPYC, Intel Xeon).", "HSE06 levels in VASP, 3 runs (97 to 103 atoms): 170 to 261 s each on 16 vCPUs (AMD EPYC, Intel Xeon).", "r²SCAN optical spectrum in VASP, 3 runs (97 to 103 atoms): 446 to 764 s each on 16 vCPUs (AMD EPYC, Intel Xeon)."]}